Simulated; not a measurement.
{"property": "how strain changes a point defect's energies", "host": "C11b MoSi2", "formula": "MoSi2", "defect": "Hf on a site of Mo", "symbol": "Hf_Mo", "method": "Plane-wave PAW DFT, in a supercell of 108 sites with 6×6×4 k-points, Methfessel–Paxton smearing of 0.2 eV and the defect's own symmetry, at 0 K and without vibrations, dispersion or spin–orbit coupling. It started on that site and was rattled and relaxed, and no other site was searched. PBEsol relaxed the atoms to 0.005 eV/Å without strain, and to 0.01 at each strain of the series. r²SCAN and RPBE each moved the atoms again, without strain. Each method has its own lattice and elastic constants, and its cutoff's middle is 390 eV in PBEsol, 450 eV in r²SCAN and 390 eV in RPBE. Each relaxed cell was searched for lower electronic states of that symmetry. A strained one starts from the unstrained structure and magnetic order, so another form may come lower under strain. Dipoles come from the stress less the perfect supercell's, averaged over the defect's own symmetry.", "known_error": "On about 4×4×4 k-points the main method (PBEsol, or RPBE in Fe, Co and Ni) missed 63 measured volumes of solutes and vacancies in elemental metals by just over 25% of their mean size on average, with every clear sign right, which narrowly fails a mark that was set beforehand. It was worst in iron and for both vacancies that were checked, whose contractions came out about twice the measured ones. No compound was checked. The series' departures from straight lines depend on the k-mesh, and are unsure.", "definitions": "Strain and stress are positive in tension. The conventional cell's a lies along x and its b in the plane of x and y, and tensors are listed as xx, yy, zz, yz, xz and xy. The elastic dipole is minus the formation energy's slope in the strain, with the atoms' chemical potentials fixed. The relaxation volume is that energy's slope in the pressure, where 1 Å³ is 6.24 meV/GPa. It's the crystal's change of volume at a fixed number of sites. An atom's listed neighbours are only its nearest, and may leave out bonds that are over about a tenth longer. Under biaxial strain the crystal is a film on the named plane with a free face, and under uniaxial stress a bar along the named direction with free sides, both by linear elasticity.", "notes": ["In this host the slopes under biaxial strain or uniaxial stress may depend on the k-mesh. In three of eight repeats on a finer k-mesh in non-cubic metals, a single defect's slope under biaxial strain or uniaxial stress moved by 12 to 17%, while its volume held."], "host_crystal": {"space_group": "I4/mmm", "a_b_c_Å": {"PBEsol": [3.19, 3.19, 7.82], "r²SCAN": [3.202, 3.202, 7.818], "RPBE": [3.231, 3.231, 7.904]}, "volume_per_atom_Å3": {"PBEsol": 13.27, "r²SCAN": 13.36, "RPBE": 13.75}, "bulk_modulus_GPa": {"PBEsol": 219, "r²SCAN": 218, "RPBE": 198}, "elastic_constants_in_PBEsol_GPa": {"C11": 416, "C12": 121, "C13": 95, "C33": 523, "C44": 206, "C66": 201}}, "structure_in_PBEsol": {"point_group_within_0.04_Å": "4/mmm", "in_words": "One Hf has 10 Si at 2.63 to 2.64 Å, and lies on a site of Mo, which in the perfect crystal has 10 neighbours at a mean 2.60 Å.", "nearest_atoms_Å": ["Hf 0.00 0.00 0.00", "Si 0.00 0.00 2.63", "Si 0.00 0.00 -2.63", "Si 1.62 -1.62 -1.31", "Si 1.62 -1.62 1.31", "Si -1.62 1.62 -1.31", "Si -1.62 1.62 1.31", "Si -1.62 -1.62 -1.31", "Si -1.62 -1.62 1.31", "Si 1.62 1.62 -1.31", "Si 1.62 1.62 1.31"]}, "Bader_charges_and_volumes_in_PBEsol": "Hf +1.02 e and 12.7 Å³; the perfect host's Mo +0.04 e and 14.7 Å³; the perfect host's Si -0.02 e and 12.6 Å³", "elastic_dipole_eV": {"PBEsol": [6.9, 6.9, 14.2, 0.0, 0.0, 0.0], "r²SCAN": [7.0, 7.0, 14.9, 0.0, 0.0, 0.0], "RPBE": [7.2, 7.2, 14.2, 0.0, 0.0, 0.0]}, "relaxation_volume_Å3": {"PBEsol": 6.6, "r²SCAN": 6.8, "RPBE": 7.5}, "slopes_of_the_formation_energy": {"meV_per_%_of_biaxial_strain": {"(0 0 1)": {"PBEsol": -87, "r²SCAN": -90, "RPBE": -94}}, "meV_per_%_of_strain_under_uniaxial_stress": {"[1 0 0]": {"PBEsol": -32, "r²SCAN": -34, "RPBE": -36}}}, "agreement_of_the_methods": "Each of the defect's volumes and slopes has 3 methods. Of the 3 that aren't close to zero, they agree on every sign, and their range is a median 9% of the largest size.", "series_in_PBEsol": {"hydrostatic_pressure": {"volume_change_%": [-1.5, 0.0, 1.5], "pressure_GPa": [3.39, 0.0, -3.16], "defect": {"change_in_formation_energy_meV": [136, 0, -135], "mean_distance_from_Hf_to_its_10_nearest_Si_Å": [2.623, 2.637, 2.652]}}, "biaxial_strain_on_(0 0 1)": {"strain_%": [-2.0, -1.0, 0.0, 1.0, 2.0], "stress_GPa": [-10.84, -5.22, 0.0, 4.82, 9.27], "volume_change_per_unit_strain": 1.64, "defect": {"change_in_formation_energy_meV": [166, 85, 0, -90, -189], "mean_distance_from_Hf_to_its_10_nearest_Si_Å": [2.61, 2.623, 2.637, 2.652, 2.668]}}, "uniaxial_stress_along_[1 0 0]": {"strain_%": [-1.0, 0.0, 1.0], "stress_GPa": [-3.78, 0.0, 3.65], "volume_change_per_unit_strain": 0.61, "defect": {"change_in_formation_energy_meV": [17, 0, -47], "mean_distance_from_Hf_to_its_10_nearest_Si_Å": [2.632, 2.637, 2.643]}}}, "run_times": ["PBEsol relaxation, in the DFT code (108 atoms): 14 s on 32 vCPUs (AMD EPYC).", "PBEsol relaxation and search for lower states of the perfect supercell, in the DFT code (108 atoms): 67 s on 32 vCPUs (AMD EPYC).", "PBEsol relaxation and search for lower states, in the DFT code (108 atoms): 156 s on 32 vCPUs (Intel Xeon).", "PBEsol relaxations and searches for lower states under strain of the perfect supercell, in the DFT code, 3 runs (108 atoms): 133 to 243 s each on 32 vCPUs (AMD EPYC).", "PBEsol relaxations and searches for lower states under strain, in the DFT code, 3 runs (108 atoms): 316 to 589 s each on 32 vCPUs (AMD EPYC, Intel Xeon).", "r²SCAN relaxation and search for lower states of the perfect supercell, in the DFT code (108 atoms): 162 s on 32 vCPUs (AMD EPYC).", "r²SCAN relaxation and search for lower states, in the DFT code (108 atoms): 299 s on 32 vCPUs (Intel Xeon).", "RPBE relaxation and search for lower states of the perfect supercell, in the DFT code (108 atoms): 75 s on 32 vCPUs (AMD EPYC).", "RPBE relaxation and search for lower states, in the DFT code (108 atoms): 114 s on 32 vCPUs (AMD EPYC)."]}